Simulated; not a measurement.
{"formula": "Pb2CeF8", "space_group": "C2/m", "property": "band gap", "method": {"name": "HSE06, without phonons or spin–orbit coupling, but for the values that name the coupling", "program": "dft", "known_error": "In our three tests on gaps that end in an empty f level, HSE06 without spin–orbit coupling lay 0 to 1.1 eV above the measured optical gap."}, "notes": ["HSE06's band edges were sought on its k-mesh, at points where the ground state's bands lie at or near their edges, and where its own levels pointed to a narrower gap. So a place that symmetry doesn't fix is usually taken from those bands, and is only rough.", "The change that spin–orbit coupling makes to the gap is from HSE06 made self-consistent with it.", "In our tests on five halides of Tl or Pb, HSE06's gap with the coupling was 0.4 to 1.0 eV narrower than the measured one.", "Coordinates of k are in the reciprocal axes of the conventional cell."], "values": {"band_gap_eV": 2.63, "gap_type": "indirect, but nearly direct", "valence_top_at": "near k = (1, 0.4, −0.5)", "conduction_bottom_at": "zone-boundary point k = (0.5, 0.5, 0)", "least_direct_gap_eV": 2.64, "least_direct_gap_at": "near k = (1, 0.43, −0.5)", "band_gap_with_spin_orbit_eV": 2.53, "least_direct_gap_with_spin_orbit_eV": 2.55}, "structure": {"cell": {"a": 14.485, "b": 4.054, "c": 5.678, "beta": 110.78}, "sites": [["Pb", "4i", 0.3192, 0, 0.3252], ["Ce", "2a", 0, 0, 0], ["F", "4i", 0.094, 0, 0.3999], ["F", "4i", 0.1459, 0, 0.9539], ["F", "4i", 0.2851, 0, 0.6996], ["F", "4i", 0.4835, 0, 0.1973]], "relaxed_in": "r²SCAN+rVV10", "starting_structure": "a calculated one from the Alexandria database"}, "ground_state": {"method": "r²SCAN+rVV10", "program": "dft", "energy_above_hull_meV_per_atom": 0, "band_gap_eV": 1.38, "band_gap_with_spin_orbit_eV": 1.3, "magnetic_order": "none"}, "run_times": {"this_property": ["HSE06 single point with band energies, 2 runs (11 atoms): 30 s (36 k-points, bands at 2 k-points) and 2.2 min (135 k-points, bands at 7 k-points) on 16 vCPUs (Intel Xeon).", "HSE06+SOC single point with band energies (11 atoms, 36 k-points, bands at 2 k-points): 3.4 min on 16 vCPUs (Intel Xeon).", "Together these used 98 vCPU-minutes."]}}